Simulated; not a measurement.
{"formula": "BaZn3V2O8(OH)2", "space_group": "R-3m", "property": "self-trapping of a carrier as a small polaron", "of": {"carrier": "hole"}, "method": {"name": "r²SCAN supercell at one k-point, searched from several distortions in PBEsol, with the carrier's self-interaction avoided by taking its energy from an orbital of the distorted, neutral cell and its forces from a run with a twentieth of it, and corrected for the cell's size", "program": "VASP 6.6.1, with our DFT code for the permittivities, and pydefect 0.10.1 for the correction", "known_error": "In 34 cases in oxides and halides, of which only three were free holes, it agreed with measurement on whether a carrier traps itself."}, "notes": ["The remaining notes are on the crystal's structure and ground state.", "In our tests on thirteen oxides of pentavalent V, the gap in r²SCAN was from 13% narrower than the measured one to 30% wider, and more often wider."], "caution": "Some of these results are doubtful; see the notes after them.", "values": {"trapping_energy_eV": null}, "structure": {"cell": {"a": 5.941, "c": 20.941}, "sites": [["Ba", "3a", 0, 0, 0], ["Zn", "9d", 0.5, 0, 0.5], ["V", "6c", 0, 0, 0.4121], ["O", "6c", 0, 0, 0.2102], ["O", "6c", 0, 0, 0.3326], ["O", "18h", 0.1607, 0.8393, 0.562], ["H", "6c", 0, 0, 0.2577]], "relaxed_in": "r²SCAN", "starting_structure": "a measured one from the Crystallography Open Database"}, "ground_state": {"method": "r²SCAN", "program": "our DFT code", "energy_above_hull_meV_per_atom": 0, "magnetic_order": "none"}, "notes_on_the_results": {"notes": ["By its imaginary polar vibration the perfect crystal would distort at 0 K, and these numbers are for the undistorted form.", "The supercell has 72 atoms, and its images lie 9.8 Å apart. In that cell, at one mean-value k-point, away from Γ, VASP relaxed six starting distortions with PBEsol, and then with r²SCAN the two lowest that stayed localised. In r²SCAN, at that k-point, the undistorted cell's highest filled orbital is 66% on O and 32% on Zn, counting only what lies within spheres about the atoms. The hole's level is the energy of the highest filled orbital of the distorted, neutral cell.", "The numbers below aren't settled, and the hole may not be trapped at all, since it is spread over many atoms, and bound only by the correction for the cell's size.", "The hole traps itself, and gains 0.37 eV over a free one at the valence-band top. Its level lies 0.95 eV above that edge, and the distortion costs 0.58 eV of that.", "21% of its orbital is on one Zn, with 25% in all on two O nearby. The Zn's 6 bonds to O, of 1.95 to 2.17 Å, shorten by between 0.02 and 0.09 Å.", "These energies already include pydefect's correction for the cell's small size, mostly for the ions' polarisation beyond it. It lowers the hole's energy by 0.39 eV and deepens its level by 0.78 eV, but those parts depend on the supercell, and only the totals belong to the crystal. The correction uses a high-frequency permittivity of 3.8, and a static permittivity taken as 12 to 54 by axis. In our DFT code's perturbation theory with r²SCAN a polar vibration is imaginary, at 21i cm⁻¹, so the crystal has no static permittivity of its own, and that vibration is taken as real and very soft.", "Other starting structures left the hole on and around one Zn (one with 6 O neighbours) but with another distortion, 0.05 eV higher (too little to tell which is truly lower). The hole lies partly in Zn's 3d levels, which r²SCAN puts too high, so it may truly sit elsewhere, with another energy.", "Hopping barrier: 0.03 eV, too small to resolve, since the hole's energy is about as low at a hop's midpoint as at its ends. The hop that was calculated, between equivalent sites, moves the hole 2.97 Å. Tunnelling is left out. In our tests on holes in halides this method's barriers were on average 0.1 eV below measured ones, and at worst 0.3 below, and their order was no guide to the measured order."]}, "run_times": {"this_property": ["Our DFT code, r²SCAN single point (18 atoms, 50 k-points): 10 s on 4 vCPUs (AMD EPYC).", "Our DFT code, r²SCAN DFPT Γ-point phonons, permittivity and Born charges with their ground state (18 atoms, 50 k-points, further k-points of its own for the field's response): 32 s on 16 vCPUs (AMD EPYC).", "pydefect, finite-size charge corrections, 15 runs: 2 to 8 s each on 4 vCPUs, summing to 71 s."]}}